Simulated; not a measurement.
{"formula": "Ba2PrRuO6", "space_group": "C2/m", "property": "relaxed structure and formation energy", "method": {"name": "r²SCAN", "program": "our DFT code", "known_error": "On compounds of trivalent lanthanides with 4f in the core in our tests, it missed measured volumes by 1.5% and five formation enthalpies by 0.1 eV per atom on average. Its competing phases and elements may have used any of our builds. Put on one zero, their energies agreed within 0.13 meV per atom in nine of ten, but about one magnetic run in fifty ended in another state."}, "notes": ["A learned potential took the relaxation's first steps, and DFT finished it. No distortion of lower symmetry was looked for, except any that an order of spins or orbitals brings, so the crystal may be unstable against one.", "The hull is built from a list of measured and predicted phases of these elements, in the same method. Most of those were relaxed by a learned potential and then loosely by DFT, which in a few left the potential's cell as it was.", "A label such as O1 counts that element's sites, in the structure's order.", "The formation energy is relative to bcc Ba, double hcp Pr, hcp Ru and O₂ molecules.", "Pr is calculated as trivalent, with its 4f electrons held in the core, so their moment and levels are left out. Its PAW file is pslibrary's, regenerated with an added f projector that was set by agreement with VASP.", "Holding 4f in the core leaves false steps in formation energy from one lanthanide to the next. In our tests against measurement, and relative to La₂O₃, the sesquioxides in plain r²SCAN are bound too weakly by 0.4 eV for each Pr, 0.25 for Nd and 0.1 for Sm, and too strongly by up to 0.1 for Tb to Er and 0.2 for Tm. Gd's and Lu's, with 4f in the valence, are 0.15 and 0.2 too weak on that scale. The steps are smaller in alloys. The energy above the hull mostly cancels these steps. A frozen 4f shell overstates the lanthanides' contraction. In our r²SCAN tests against measured cells, insulators' volumes were typically 2% too large with Pr or Nd and 1 to 2% too small with Dy to Tm, against 0.5% too large with Y, La or Lu. Pr's filled 4f level can really lie above the anions' bands, and narrow the gap greatly. Pr₂O₃'s measured optical gap is 3.9 eV (quoted by Boust et al., arXiv:2110.00400), while in our test HSE06 gave 5.3 with Pr's 4f shell frozen.", "Its gap is called direct or indirect in the zone of the magnetic cell, which is twice as large as the crystal's primitive cell and folds its bands.", "The calculation leaves out spin–orbit coupling, which is strong on Ru, and can change or remove the moments, and with them the order and any gap.", "r²SCAN can choose the wrong magnetic order, or give one to a crystal that really has none."], "caution": "Some of these results are doubtful; see the notes after them.", "values": {"formation_energy_eV_per_atom": -2.621, "energy_above_hull_meV_per_atom": 0, "band_gap_eV": 1.1, "gap_is_direct": false, "least_direct_gap_eV": 1.23, "density_g_per_cm3": 6.53, "volume_Å3_per_atom": 15.57, "magnetic_order_without_4f_moments": "antiferromagnetic", "kind_of_order_is_decided_in_this_method": true, "net_moment_without_4f_moments_μB_per_formula_unit": 0.0, "dimensions_of_bonding": 3, "is_polar": false, "nearest_neighbours_Å": {"Ru–O": 1.96, "Pr–O": 2.34, "Ba–O": 2.76}, "neighbours": {"Ba": "12 O at 2.76 to 3.33 Å [distorted BaO₁₂ cuboctahedron]", "Pr": "6 O at 2.34 Å [PrO₆ octahedron]", "Ru": "6 O at 1.96 Å [RuO₆ octahedron]", "O1": "1 Ru at 1.96 Å, 1 Pr at 2.34 Å and 4 Ba (1 at 2.76, 2 at 3.03 and 1 at 3.33 Å)", "O2": "1 Ru at 1.96 Å, 1 Pr at 2.34 Å and 4 Ba at 2.84 to 3.23 Å"}, "shortest_distances_of_other_pairs_Å": {"Ba–Ru": 3.68, "Ba–Pr": 3.7}, "lowest_mixture_of_other_formulas": [{"formula": "Ba5Ru2O10", "space_group": "C222_1", "share_of_atoms": 0.68, "formation_energy_eV_per_atom": -2.357, "structure_is_by_analogy": true}, {"formula": "Pr3RuO7", "space_group": "Cmcm", "share_of_atoms": 0.22, "formation_energy_eV_per_atom": -2.873, "structure_is_from": "the Materials Project"}, {"formula": "Pr2O3", "space_group": "Ia-3", "share_of_atoms": 0.1, "formation_energy_eV_per_atom": -3.548, "structure_is_from": "the Materials Project"}], "energy_above_that_mixture_meV_per_atom": -31}, "structure": {"cell": {"a": 10.431, "b": 6.018, "c": 6.075, "beta": 125.27}, "sites": [["Ba", "4i", 0.2482, 0, 0.7453], ["Pr", "2a", 0, 0, 0], ["Ru", "2d", 0, 0.5, 0.5], ["O", "4i", 0.2731, 0, 0.2229], ["O", "8j", 0.0266, 0.2706, 0.3007]], "relaxed_in": "r²SCAN", "before_relaxation": {"source": "a calculated one from the Materials Project", "space_group": "C2/m", "cell": {"a": 10.437, "b": 6.019, "c": 6.059, "beta": 125.28}, "sites": [["Ba", "4i", 0.2489, 0, 0.7471], ["Pr", "2a", 0, 0, 0], ["Ru", "2d", 0, 0.5, 0.5], ["O", "4i", 0.2723, 0, 0.2312], ["O", "8j", 0.0217, 0.2707, 0.2948]]}}, "notes_on_the_results": {"notes": ["Through its 12 O, Ba shares faces with 6 Ba, 4 Pr and 4 Ru, and corners with 12 Ba. Through its 6 O, Pr shares faces with 8 Ba, and corners with 6 Ru. Through its 6 O, Ru shares faces with 8 Ba, and corners with 6 Pr.", "The Ba₅Ru₂O₁₀ in the mixture lies 10 meV per atom below a measured form, which is in space group P6_3/mmc (COD 4030644).", "Another structure of this formula, one from the Materials Project in space group P2_1/c, is level with the crystal, and has nearly the same volume.", "The relaxed crystal is itself among the listed phases.", "Without a U, the gap in r²SCAN of a compound with moments on an open d shell can be several times too narrow."]}, "run_times": {"relaxation_and_ground_state": ["The learned potential PET-OMat, first guess at the structure, which DFT may not use (10 atoms): 5 s on 4 vCPUs (AMD EPYC).", "Our DFT code, r²SCAN single point, 4 runs (10 atoms): from 8 s (4×4×4 k-mesh, spin-polarised) to 14 s (128 k-points, spin-polarised, light settings) on 4 vCPUs, summing to 39 s.", "Our DFT code, r²SCAN single point, 8 runs (spin-polarised): from 8 s (20 atoms, 64 k-points, light settings) to 17 s (20 atoms, 108 k-points) on 16 vCPUs (AMD EPYC), summing to 94 s.", "Our DFT code, r²SCAN relaxation (10 atoms, 5×5×5 k-mesh, spin-polarised, 5 steps): 11 s on 16 vCPUs (AMD EPYC).", "Our DFT code, r²SCAN single point with band energies, 2 runs (20 atoms, 108 k-points, spin-polarised): 22 s (bands at 30 k-points) and 40 s (bands at 131 k-points) on 16 vCPUs (AMD EPYC).", "Together these used 47 vCPU-minutes."]}}